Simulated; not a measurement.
{"material": "amorphous Sr₀.₉Si₀.₁O₁.₁ on 4H-SiC", "family": "amorphous insulators on GaN and silicon carbide", "design": {"channel": "4H-SiC", "host": "Sr", "guest": "Si", "share": 0.1, "nitrogen": 0}, "what": "one periodic stack of amorphous Sr₀.₉Si₀.₁O₁.₁ and 4H-SiC(0001), with two interfaces", "formula": "Sr41C120H24O63Si125", "method": "Quenched from the melt with the learned potential PET-MAD, and partly relaxed in r²SCAN with the channel's inner planes held. The barriers use this stack's line-up, HSE06 edges for the channel, and dielectric-dependent PBE0 edges for the vibrating glass. The channel is two mirrored halves, whose backs are capped with hydrogen and face each other across a gap.", "check_against_measurements": {"summary": "Barriers for holes were compared with 18 photoemission values from three groups, mostly of simple oxides on GaN. A change of insulator within one group's values was 0.63 eV off, against 1.03 eV for predicting no change, but among the metal oxides alone it was hardly better than predicting no change. Barriers for electrons failed the same check (1.6 eV off, no better than no change), and oxynitrides, the interface's own dipole and the other properties are unchecked.", "properties": {"barrier for holes": {"bar": "missed, with an error in a change of 0.63 eV, where 0.5 was allowed and predicting no change gives 1.03", "least_change_taken_as_resolved": "0.65 eV"}}, "failed": {"barrier for electrons": "an error in a change of 1.63 eV, against a bar of 0.50 and 1.60 for predicting no change"}}, "caveats": ["The hybrid's gaps of these glasses can miss those of real films by about 2 eV either way. Silica's is 9.9 eV against a measured 8.9 (Afanas'ev and Stesmans, 2000), and MgO's barriers on GaN are 2.3 eV for holes and 0.1 for electrons, against a measured 1.2 and 2.8 (Supardan and colleagues, 2019)."], "caution": "Some of these results are doubtful; see the notes after them.", "quench_ps": 13.8, "barriers_ev": {"electrons": -1.111, "holes": 2.693}, "r2scan_gap_at_one_k_point_ev": 0.086, "largest_force_left_ev_angstrom": 0.338, "structure_from_learned_potential": {"lattice_angstrom": [[9.228, 5.328, 0.0], [-9.228, 5.328, 0.0], [0.0, 0.0, 51.482]], "sites_fractional": [["Si", 0.9941, 0.4994, 0.5332], ["Si", 0.1703, 0.8345, 0.5332], ["Si", 0.0013, 0.0015, 0.5246], ["Si", 0.164, 0.3356, 0.5344], ["Si", 0.3318, 0.6664, 0.5333], ["Si", 0.3336, 0.1683, 0.5336], ["Si", 0.5007, 0.5006, 0.5339], ["Si", 0.6646, 0.831, 0.5342], ["Si", 0.5011, 0.0, 0.5242], ["Si", 0.664, 0.3349, 0.533], ["Si", 0.8371, 0.6785, 0.5328], ["Si", 0.8331, 0.1661, 0.5335], ["C", 0.1649, 0.6663, 0.5205], ["C", 0.334, 0.0018, 0.5198], ["C", 0.168, 0.1699, 0.5203], ["C", 0.3326, 0.5, 0.521], ["C", 0.5005, 0.8324, 0.5197], ["C", 0.4976, 0.3328, 0.5203], ["C", 0.6661, 0.6687, 0.5204], ["C", 0.8316, 0.9984, 0.5204], ["C", 0.6686, 0.1686, 0.5198], ["C", 0.8304, 0.5041, 0.5207], ["C", 0.0063, 0.8373, 0.519], ["C", 0.9972, 0.333, 0.5206], ["Si", 0.1659, 0.6658, 0.484], ["Si", 0.3329, 0.0003, 0.4828], ["Si", 0.168, 0.1688, 0.483], ["Si", 0.3327, 0.4998, 0.4843], ["Si", 0.4998, 0.8316, 0.4828], ["Si", 0.4998, 0.334, 0.4839], ["Si", 0.666, 0.6662, 0.484], ["Si", 0.8323, 0.9995, 0.483], ["Si", 0.668, 0.1684, 0.4828], ["Si", 0.8323, 0.5009, 0.484], ["Si", 0.0008, 0.8326, 0.4825], ["Si", 0.0, 0.3339, 0.4841], ["C", 0.1667, 0.5, 0.4713], ["C", 0.3333, 0.8333, 0.4713], ["C", 0.1667, 1.0, 0.4713], ["C", 0.3333, 0.3333, 0.4713], ["C", 0.5, 0.6667, 0.4713], ["C", 0.5, 0.1667, 0.4713], ["C", 0.6667, 0.5, 0.4713], ["C", 0.8333, 0.8333, 0.4713], ["C", 0.6667, 1.0, 0.4713], ["C", 0.8333, 0.3333, 0.4713], ["C", 0.0, 0.6667, 0.4713], ["C", 0.0, 0.1667, 0.4713], ["Si", 0.1667, 0.5, 0.4345], ["Si", 0.3333, 0.8333, 0.4345], ["Si", 0.1667, 1.0, 0.4345], ["Si", 0.3333, 0.3333, 0.4345], ["Si", 0.5, 0.6667, 0.4345], ["Si", 0.5, 0.1667, 0.4345], ["Si", 0.6667, 0.5, 0.4345], ["Si", 0.8333, 0.8333, 0.4345], ["Si", 0.6667, 1.0, 0.4345], ["Si", 0.8333, 0.3333, 0.4345], ["Si", 0.0, 0.6667, 0.4345], ["Si", 0.0, 0.1667, 0.4345], ["C", 0.1667, 0.6667, 0.4222], ["C", 0.3333, 0.0, 0.4222], ["C", 0.1667, 0.1667, 0.4222], ["C", 0.3333, 0.5, 0.4222], ["C", 0.5, 0.8333, 0.4222], ["C", 0.5, 0.3333, 0.4222], ["C", 0.6667, 0.6667, 0.4222], ["C", 0.8333, 0.0, 0.4222], ["C", 0.6667, 0.1667, 0.4222], ["C", 0.8333, 0.5, 0.4222], ["C", 0.0, 0.8333, 0.4222], ["C", 0.0, 0.3333, 0.4222], ["Si", 0.1667, 0.6667, 0.3856], ["Si", 0.3333, 0.0, 0.3856], ["Si", 0.1667, 0.1667, 0.3856], ["Si", 0.3333, 0.5, 0.3856], ["Si", 0.5, 0.8333, 0.3856], ["Si", 0.5, 0.3333, 0.3856], ["Si", 0.6667, 0.6667, 0.3856], ["Si", 0.8333, 0.0, 0.3856], ["Si", 0.6667, 0.1667, 0.3856], ["Si", 0.8333, 0.5, 0.3856], ["Si", 0.0, 0.8333, 0.3856], ["Si", 0.0, 0.3333, 0.3856], ["C", 1.0, 0.5, 0.3735], ["C", 0.1667, 0.8333, 0.3735], ["C", 0.0, 0.0, 0.3735], ["C", 0.1667, 0.3333, 0.3735], ["C", 0.3333, 0.6667, 0.3735], ["C", 0.3333, 0.1667, 0.3735], ["C", 0.5, 0.5, 0.3735], ["C", 0.6667, 0.8333, 0.3735], ["C", 0.5, 1.0, 0.3735], ["C", 0.6667, 0.3333, 0.3735], ["C", 0.8333, 0.6667, 0.3735], ["C", 0.8333, 0.1667, 0.3735], ["Si", 1.0, 0.5, 0.3367], ["Si", 0.1667, 0.8333, 0.3367], ["Si", 0.0, 0.0, 0.3367], ["Si", 0.1667, 0.3333, 0.3367], ["Si", 0.3333, 0.6667, 0.3367], ["Si", 0.3333, 0.1667, 0.3367], ["Si", 0.5, 0.5, 0.3367], ["Si", 0.6667, 0.8333, 0.3367], ["Si", 0.5, 1.0, 0.3367], ["Si", 0.6667, 0.3333, 0.3367], ["Si", 0.8333, 0.6667, 0.3367], ["Si", 0.8333, 0.1667, 0.3367], ["C", 0.1667, 0.6667, 0.3244], ["C", 0.3333, 0.0, 0.3244], ["C", 0.1667, 0.1667, 0.3244], ["C", 0.3333, 0.5, 0.3244], ["C", 0.5, 0.8333, 0.3244], ["C", 0.5, 0.3333, 0.3244], ["C", 0.6667, 0.6667, 0.3244], ["C", 0.8333, 0.0, 0.3244], ["C", 0.6667, 0.1667, 0.3244], ["C", 0.8333, 0.5, 0.3244], ["C", 0.0, 0.8333, 0.3244], ["C", 0.0, 0.3333, 0.3244], ["H", 0.1667, 0.6667, 0.3036], ["H", 0.3333, 0.0, 0.3036], ["H", 0.1667, 0.1667, 0.3036], ["H", 0.3333, 0.5, 0.3036], ["H", 0.5, 0.8333, 0.3036], ["H", 0.5, 0.3333, 0.3036], ["H", 0.6667, 0.6667, 0.3036], ["H", 0.8333, 0.0, 0.3036], ["H", 0.6667, 0.1667, 0.3036], ["H", 0.8333, 0.5, 0.3036], ["H", 0.0, 0.8333, 0.3036], ["H", 0.0, 0.3333, 0.3036], ["Si", 0.995, 0.4907, 0.9994], ["Si", 0.1688, 0.8342, 0.9986], ["Si", 0.9986, 0.0011, 0.9968], ["Si", 0.1673, 0.3346, 0.9984], ["Si", 0.3307, 0.6652, 0.997], ["Si", 0.3317, 0.1673, 0.998], ["Si", 0.5102, 0.509, 0.9993], ["Si", 0.667, 0.8358, 0.9968], ["Si", 0.4993, 0.01, 0.9982], ["Si", 0.6649, 0.3344, 0.0112], ["Si", 0.8389, 0.6669, 0.9988], ["Si", 0.8314, 0.1672, 0.9985], ["C", 0.1634, 0.663, 0.011], ["C", 0.3328, 0.0028, 0.0118], ["C", 0.1659, 0.1668, 0.0111], ["C", 0.337, 0.5024, 0.011], ["C", 0.4988, 0.8371, 0.0098], ["C", 0.4975, 0.3348, 0.0126], ["C", 0.6736, 0.6733, 0.0118], ["C", 0.8322, 0.0008, 0.0107], ["C", 0.667, 0.1678, 0.0133], ["C", 0.8341, 0.5005, 0.0134], ["C", 0.0018, 0.8355, 0.011], ["C", 0.9993, 0.3301, 0.0123], ["Si", 0.1667, 0.6659, 0.0479], ["Si", 0.3324, 0.9998, 0.0482], ["Si", 0.1657, 0.1658, 0.0478], ["Si", 0.3339, 0.5011, 0.0479], ["Si", 0.4993, 0.8335, 0.0474], ["Si", 0.4975, 0.3334, 0.0498], ["Si", 0.6682, 0.6693, 0.0482], ["Si", 0.8337, 0.9999, 0.0477], ["Si", 0.6668, 0.1649, 0.0499], ["Si", 0.8353, 0.5019, 0.0501], ["Si", 0.0003, 0.8346, 0.0479], ["Si", 0.0006, 0.3324, 0.0485], ["C", 0.1667, 0.5, 0.061], ["C", 0.3333, 0.8333, 0.061], ["C", 0.1667, 1.0, 0.061], ["C", 0.3333, 0.3333, 0.061], ["C", 0.5, 0.6667, 0.061], ["C", 0.5, 0.1667, 0.061], ["C", 0.6667, 0.5, 0.061], ["C", 0.8333, 0.8333, 0.061], ["C", 0.6667, 1.0, 0.061], ["C", 0.8333, 0.3333, 0.061], ["C", 0.0, 0.6667, 0.061], ["C", 0.0, 0.1667, 0.061], ["Si", 0.1667, 0.5, 0.0978], ["Si", 0.3333, 0.8333, 0.0978], ["Si", 0.1667, 1.0, 0.0978], ["Si", 0.3333, 0.3333, 0.0978], ["Si", 0.5, 0.6667, 0.0978], ["Si", 0.5, 0.1667, 0.0978], ["Si", 0.6667, 0.5, 0.0978], ["Si", 0.8333, 0.8333, 0.0978], ["Si", 0.6667, 1.0, 0.0978], ["Si", 0.8333, 0.3333, 0.0978], ["Si", 0.0, 0.6667, 0.0978], ["Si", 0.0, 0.1667, 0.0978], ["C", 0.1667, 0.6667, 0.1101], ["C", 0.3333, 0.0, 0.1101], ["C", 0.1667, 0.1667, 0.1101], ["C", 0.3333, 0.5, 0.1101], ["C", 0.5, 0.8333, 0.1101], ["C", 0.5, 0.3333, 0.1101], ["C", 0.6667, 0.6667, 0.1101], ["C", 0.8333, 0.0, 0.1101], ["C", 0.6667, 0.1667, 0.1101], ["C", 0.8333, 0.5, 0.1101], ["C", 0.0, 0.8333, 0.1101], ["C", 0.0, 0.3333, 0.1101], ["Si", 0.1667, 0.6667, 0.1467], ["Si", 0.3333, 0.0, 0.1467], ["Si", 0.1667, 0.1667, 0.1467], ["Si", 0.3333, 0.5, 0.1467], ["Si", 0.5, 0.8333, 0.1467], ["Si", 0.5, 0.3333, 0.1467], ["Si", 0.6667, 0.6667, 0.1467], ["Si", 0.8333, 0.0, 0.1467], ["Si", 0.6667, 0.1667, 0.1467], ["Si", 0.8333, 0.5, 0.1467], ["Si", 0.0, 0.8333, 0.1467], ["Si", 0.0, 0.3333, 0.1467], ["C", 1.0, 0.5, 0.1588], ["C", 0.1667, 0.8333, 0.1588], ["C", 0.0, 0.0, 0.1588], ["C", 0.1667, 0.3333, 0.1588], ["C", 0.3333, 0.6667, 0.1588], ["C", 0.3333, 0.1667, 0.1588], ["C", 0.5, 0.5, 0.1588], ["C", 0.6667, 0.8333, 0.1588], ["C", 0.5, 1.0, 0.1588], ["C", 0.6667, 0.3333, 0.1588], ["C", 0.8333, 0.6667, 0.1588], ["C", 0.8333, 0.1667, 0.1588], ["Si", 1.0, 0.5, 0.1956], ["Si", 0.1667, 0.8333, 0.1956], ["Si", 0.0, 0.0, 0.1956], ["Si", 0.1667, 0.3333, 0.1956], ["Si", 0.3333, 0.6667, 0.1956], ["Si", 0.3333, 0.1667, 0.1956], ["Si", 0.5, 0.5, 0.1956], ["Si", 0.6667, 0.8333, 0.1956], ["Si", 0.5, 1.0, 0.1956], ["Si", 0.6667, 0.3333, 0.1956], ["Si", 0.8333, 0.6667, 0.1956], ["Si", 0.8333, 0.1667, 0.1956], ["C", 0.1667, 0.6667, 0.2079], ["C", 0.3333, 0.0, 0.2079], ["C", 0.1667, 0.1667, 0.2079], ["C", 0.3333, 0.5, 0.2079], ["C", 0.5, 0.8333, 0.2079], ["C", 0.5, 0.3333, 0.2079], ["C", 0.6667, 0.6667, 0.2079], ["C", 0.8333, 0.0, 0.2079], ["C", 0.6667, 0.1667, 0.2079], ["C", 0.8333, 0.5, 0.2079], ["C", 0.0, 0.8333, 0.2079], ["C", 0.0, 0.3333, 0.2079], ["H", 0.1667, 0.6667, 0.2287], ["H", 0.3333, 0.0, 0.2287], ["H", 0.1667, 0.1667, 0.2287], ["H", 0.3333, 0.5, 0.2287], ["H", 0.5, 0.8333, 0.2287], ["H", 0.5, 0.3333, 0.2287], ["H", 0.6667, 0.6667, 0.2287], ["H", 0.8333, 0.0, 0.2287], ["H", 0.6667, 0.1667, 0.2287], ["H", 0.8333, 0.5, 0.2287], ["H", 0.0, 0.8333, 0.2287], ["H", 0.0, 0.3333, 0.2287], ["Sr", 0.5121, 0.0997, 0.5875], ["O", 0.8346, 0.0686, 0.7934], ["O", 0.514, 0.0494, 0.9676], ["O", 0.5398, 0.0042, 0.749], ["O", 0.3843, 0.1492, 0.6188], ["O", 0.3431, 0.1832, 0.9668], ["O", 0.161, 0.8153, 0.6269], ["Sr", 0.5471, 0.1821, 0.7177], ["Sr", 0.9687, 0.3185, 0.5954], ["Sr", 0.0948, 0.3265, 0.6537], ["Sr", 0.0339, 0.632, 0.832], ["O", 0.3007, 0.8113, 0.9056], ["Sr", 0.1469, 0.445, 0.7708], ["O", 0.6001, 0.4363, 0.9182], ["O", 0.156, 0.3225, 0.5653], ["O", 0.559, 0.6329, 0.7105], ["O", 0.1825, 0.8496, 0.5641], ["Sr", 0.3638, 0.3741, 0.9402], ["O", 0.5801, 0.1367, 0.8138], ["Sr", 0.1609, 0.6586, 0.5925], ["Sr", 0.9228, 0.5806, 0.7645], ["O", 0.8596, 0.3522, 0.9066], ["O", 0.5092, 0.4999, 0.5651], ["O", 0.7026, 0.1574, 0.6192], ["Sr", 0.6486, 0.033, 0.6642], ["O", 0.5707, 0.496, 0.622], ["O", 0.9617, 0.4614, 0.9688], ["Si", 0.2272, 0.1562, 0.7527], ["O", 0.6556, 0.8361, 0.5651], ["O", 0.314, 0.1043, 0.7331], ["Sr", 0.5278, 0.5357, 0.7571], ["O", 0.1405, 0.7241, 0.734], ["O", 0.1964, 0.8467, 0.8587], ["Sr", 0.9622, 0.9441, 0.7842], ["O", 0.0484, 0.6993, 0.6709], ["O", 0.164, 0.338, 0.9671], ["O", 0.6597, 0.4147, 0.7681], ["Sr", 0.9813, 0.1945, 0.9384], ["Sr", 0.7716, 0.9842, 0.6021], ["Sr", 0.6325, 0.3753, 0.8185], ["O", 0.0169, 0.1202, 0.6194], ["O", 0.9406, 0.4295, 0.8002], ["Sr", 0.5995, 0.8799, 0.78], ["O", 0.2368, 0.5246, 0.6863], ["Si", 0.7167, 0.7825, 0.7162], ["O", 0.709, 0.9199, 0.7031], ["O", 0.0583, 0.0562, 0.7431], ["O", 0.0752, 0.5897, 0.8802], ["O", 0.5407, 0.5146, 0.9687], ["Sr", 0.4057, 0.7717, 0.7202], ["Sr", 0.0993, 0.8883, 0.7098], ["O", 0.8629, 0.724, 0.5628], ["Sr", 0.2841, 0.9013, 0.7674], ["Sr", 0.1049, 0.6374, 0.9406], ["O", 0.8521, 0.6428, 0.9681], ["Sr", 0.7521, 0.5327, 0.5903], ["O", 0.7397, 0.7923, 0.748], ["Sr", 0.7146, 0.3358, 0.9523], ["O", 0.044, 0.7896, 0.9054], ["O", 0.3441, 0.6823, 0.5641], ["Sr", 0.6529, 0.3348, 0.6416], ["O", 0.18, 0.2028, 0.9097], ["O", 0.3218, 0.1539, 0.5645], ["Si", 0.9415, 0.4184, 0.8794], ["O", 0.9414, 0.3618, 0.7413], ["Sr", 0.3363, 0.3272, 0.5986], ["O", 0.5129, 0.306, 0.6802], ["Sr", 0.6014, 0.3034, 0.8858], ["O", 0.9958, 0.0034, 0.9651], ["O", 0.6558, 0.3183, 0.5639], ["O", 0.4135, 0.9457, 0.6832], ["Sr", 0.2268, 0.2998, 0.8711], ["O", 0.9811, 0.4946, 0.5643], ["Sr", 0.7379, 0.2266, 0.7727], ["O", 0.4296, 0.2789, 0.8492], ["O", 0.9282, 0.5457, 0.6258], ["O", 0.8165, 0.1479, 0.5642], ["O", 0.6623, 0.8305, 0.965], ["O", 0.1355, 0.1463, 0.6803], ["Sr", 0.3033, 0.7162, 0.6551], ["O", 0.0119, 0.3292, 0.8654], ["Sr", 0.331, 0.0498, 0.8297], ["Sr", 0.4894, 0.6566, 0.5982], ["Sr", 0.6415, 0.6364, 0.6601], ["O", 0.2398, 0.5193, 0.6203], ["O", 0.8741, 0.2485, 0.6797], ["Sr", 0.922, 0.1501, 0.7195], ["O", 0.3214, 0.6612, 0.9653], ["Sr", 0.124, 0.9762, 0.5974], ["O", 0.1799, 0.8384, 0.9673], ["O", 0.8074, 0.1684, 0.9677], ["O", 0.8979, 0.7732, 0.6364], ["O", 0.2386, 0.1101, 0.7825], ["O", 0.8215, 0.4144, 0.8572], ["Sr", 0.0121, 0.5055, 0.7018], ["O", 0.6087, 0.8218, 0.6383], ["O", 0.2796, 0.3278, 0.748], ["O", 0.8421, 0.7764, 0.6989], ["Si", 0.0026, 0.7034, 0.641], ["Sr", 0.4834, 0.8646, 0.9419], ["Sr", 0.8394, 0.2118, 0.8298], ["O", 0.059, 0.7801, 0.7945], ["Sr", 0.3103, 0.0778, 0.6608], ["O", 0.3854, 0.6611, 0.7656], ["Sr", 0.9166, 0.9705, 0.6614], ["Sr", 0.726, 0.6819, 0.9384], ["Sr", 0.3398, 0.3704, 0.7005], ["Sr", 0.1713, 0.9974, 0.9366], ["Si", 0.1605, 0.7735, 0.8879]]}, "structure_after_r2scan": {"lattice_angstrom": [[9.228, 5.328, 0.0], [-9.228, 5.328, 0.0], [0.0, 0.0, 51.482]], "sites_fractional": [["Si", 0.9935, 0.4974, 0.5335], ["Si", 0.1732, 0.8344, 0.5333], ["Si", 0.0007, 0.0012, 0.5249], ["Si", 0.1647, 0.3353, 0.5337], ["Si", 0.3336, 0.6656, 0.5336], ["Si", 0.3298, 0.1667, 0.5325], ["Si", 0.5017, 0.499, 0.534], ["Si", 0.6645, 0.8293, 0.5341], ["Si", 0.5021, 0.9992, 0.5244], ["Si", 0.6605, 0.3295, 0.5337], ["Si", 0.8386, 0.6776, 0.5338], ["Si", 0.8335, 0.1659, 0.5335], ["C", 0.1653, 0.6648, 0.5211], ["C", 0.3343, 0.0014, 0.5196], ["C", 0.1662, 0.1695, 0.5196], ["C", 0.3343, 0.4999, 0.5211], ["C", 0.5004, 0.8307, 0.5199], ["C", 0.497, 0.3314, 0.5204], ["C", 0.6677, 0.6675, 0.5208], ["C", 0.8309, 0.9977, 0.5206], ["C", 0.6697, 0.1682, 0.5198], ["C", 0.8291, 0.5018, 0.5216], ["C", 0.0071, 0.8367, 0.5198], ["C", 0.9978, 0.3329, 0.5207], ["Si", 0.1661, 0.6655, 0.4842], ["Si", 0.3333, 0.0002, 0.4827], ["Si", 0.1673, 0.1684, 0.4827], ["Si", 0.3331, 0.4999, 0.4843], ["Si", 0.4997, 0.8315, 0.4829], ["Si", 0.4998, 0.3336, 0.4839], ["Si", 0.6664, 0.666, 0.4842], ["Si", 0.8324, 0.9994, 0.483], ["Si", 0.6679, 0.1681, 0.4828], ["Si", 0.8315, 0.5003, 0.4844], ["Si", 0.001, 0.8327, 0.4828], ["Si", 0.9999, 0.3338, 0.4841], ["C", 0.1667, 0.5, 0.4713], ["C", 0.3333, 0.8333, 0.4713], ["C", 0.1667, 1.0, 0.4713], ["C", 0.3333, 0.3333, 0.4713], ["C", 0.5, 0.6667, 0.4713], ["C", 0.5, 0.1667, 0.4713], ["C", 0.6667, 0.5, 0.4713], ["C", 0.8333, 0.8333, 0.4713], ["C", 0.6667, 1.0, 0.4713], ["C", 0.8333, 0.3333, 0.4713], ["C", 0.0, 0.6667, 0.4713], ["C", 0.0, 0.1667, 0.4713], ["Si", 0.1667, 0.5, 0.4345], ["Si", 0.3333, 0.8333, 0.4345], ["Si", 0.1667, 1.0, 0.4345], ["Si", 0.3333, 0.3333, 0.4345], ["Si", 0.5, 0.6667, 0.4345], ["Si", 0.5, 0.1667, 0.4345], ["Si", 0.6667, 0.5, 0.4345], ["Si", 0.8333, 0.8333, 0.4345], ["Si", 0.6667, 1.0, 0.4345], ["Si", 0.8333, 0.3333, 0.4345], ["Si", 0.0, 0.6667, 0.4345], ["Si", 0.0, 0.1667, 0.4345], ["C", 0.1667, 0.6667, 0.4222], ["C", 0.3333, 0.0, 0.4222], ["C", 0.1667, 0.1667, 0.4222], ["C", 0.3333, 0.5, 0.4222], ["C", 0.5, 0.8333, 0.4222], ["C", 0.5, 0.3333, 0.4222], ["C", 0.6667, 0.6667, 0.4222], ["C", 0.8333, 0.0, 0.4222], ["C", 0.6667, 0.1667, 0.4222], ["C", 0.8333, 0.5, 0.4222], ["C", 0.0, 0.8333, 0.4222], ["C", 0.0, 0.3333, 0.4222], ["Si", 0.1667, 0.6667, 0.3856], ["Si", 0.3333, 0.0, 0.3856], ["Si", 0.1667, 0.1667, 0.3856], ["Si", 0.3333, 0.5, 0.3856], ["Si", 0.5, 0.8333, 0.3856], ["Si", 0.5, 0.3333, 0.3856], ["Si", 0.6667, 0.6667, 0.3856], ["Si", 0.8333, 0.0, 0.3856], ["Si", 0.6667, 0.1667, 0.3856], ["Si", 0.8333, 0.5, 0.3856], ["Si", 0.0, 0.8333, 0.3856], ["Si", 0.0, 0.3333, 0.3856], ["C", 1.0, 0.5, 0.3735], ["C", 0.1667, 0.8333, 0.3735], ["C", 0.0, 0.0, 0.3735], ["C", 0.1667, 0.3333, 0.3735], ["C", 0.3333, 0.6667, 0.3735], ["C", 0.3333, 0.1667, 0.3735], ["C", 0.5, 0.5, 0.3735], ["C", 0.6667, 0.8333, 0.3735], ["C", 0.5, 1.0, 0.3735], ["C", 0.6667, 0.3333, 0.3735], ["C", 0.8333, 0.6667, 0.3735], ["C", 0.8333, 0.1667, 0.3735], ["Si", 1.0, 0.5, 0.3367], ["Si", 0.1667, 0.8333, 0.3367], ["Si", 0.0, 0.0, 0.3367], ["Si", 0.1667, 0.3333, 0.3367], ["Si", 0.3333, 0.6667, 0.3367], ["Si", 0.3333, 0.1667, 0.3367], ["Si", 0.5, 0.5, 0.3367], ["Si", 0.6667, 0.8333, 0.3367], ["Si", 0.5, 1.0, 0.3367], ["Si", 0.6667, 0.3333, 0.3367], ["Si", 0.8333, 0.6667, 0.3367], ["Si", 0.8333, 0.1667, 0.3367], ["C", 0.1667, 0.6667, 0.3244], ["C", 0.3333, 0.0, 0.3244], ["C", 0.1667, 0.1667, 0.3244], ["C", 0.3333, 0.5, 0.3244], ["C", 0.5, 0.8333, 0.3244], ["C", 0.5, 0.3333, 0.3244], ["C", 0.6667, 0.6667, 0.3244], ["C", 0.8333, 0.0, 0.3244], ["C", 0.6667, 0.1667, 0.3244], ["C", 0.8333, 0.5, 0.3244], ["C", 0.0, 0.8333, 0.3244], ["C", 0.0, 0.3333, 0.3244], ["H", 0.1667, 0.6667, 0.3036], ["H", 0.3333, 0.0, 0.3036], ["H", 0.1667, 0.1667, 0.3036], ["H", 0.3333, 0.5, 0.3036], ["H", 0.5, 0.8333, 0.3036], ["H", 0.5, 0.3333, 0.3036], ["H", 0.6667, 0.6667, 0.3036], ["H", 0.8333, 0.0, 0.3036], ["H", 0.6667, 0.1667, 0.3036], ["H", 0.8333, 0.5, 0.3036], ["H", 0.0, 0.8333, 0.3036], ["H", 0.0, 0.3333, 0.3036], ["Si", 0.9971, 0.4926, 0.9999], ["Si", 0.1674, 0.8312, 0.9988], ["Si", 0.999, 0.9996, 0.9976], ["Si", 0.1667, 0.334, 0.9987], ["Si", 0.3328, 0.6654, 0.9982], ["Si", 0.3314, 0.1657, 0.9987], ["Si", 0.5064, 0.507, 0.0002], ["Si", 0.6685, 0.8353, 0.998], ["Si", 0.4986, 0.0079, 0.9985], ["Si", 0.6643, 0.3335, 0.0106], ["Si", 0.8361, 0.6648, 0.9993], ["Si", 0.8318, 0.1668, 0.9994], ["C", 0.1645, 0.6629, 0.0115], ["C", 0.3315, 0.0002, 0.0119], ["C", 0.1656, 0.166, 0.0113], ["C", 0.335, 0.5007, 0.0115], ["C", 0.4998, 0.8365, 0.0104], ["C", 0.497, 0.3337, 0.0127], ["C", 0.6715, 0.6709, 0.0122], ["C", 0.833, 0.0004, 0.0112], ["C", 0.6659, 0.1667, 0.0133], ["C", 0.8339, 0.4992, 0.0134], ["C", 0.0007, 0.8332, 0.0112], ["C", 0.9996, 0.3302, 0.0124], ["Si", 0.1668, 0.6659, 0.0482], ["Si", 0.3321, 0.9993, 0.0483], ["Si", 0.1658, 0.1658, 0.048], ["Si", 0.3335, 0.5007, 0.0482], ["Si", 0.4996, 0.8337, 0.0477], ["Si", 0.4977, 0.3331, 0.0498], ["Si", 0.668, 0.6689, 0.0485], ["Si", 0.834, 0.0, 0.048], ["Si", 0.6666, 0.1652, 0.05], ["Si", 0.8349, 0.5012, 0.0501], ["Si", 0.0002, 0.8342, 0.048], ["Si", 0.0008, 0.3326, 0.0486], ["C", 0.1667, 0.5, 0.061], ["C", 0.3333, 0.8333, 0.061], ["C", 0.1667, 1.0, 0.061], ["C", 0.3333, 0.3333, 0.061], ["C", 0.5, 0.6667, 0.061], ["C", 0.5, 0.1667, 0.061], ["C", 0.6667, 0.5, 0.061], ["C", 0.8333, 0.8333, 0.061], ["C", 0.6667, 1.0, 0.061], ["C", 0.8333, 0.3333, 0.061], ["C", 0.0, 0.6667, 0.061], ["C", 0.0, 0.1667, 0.061], ["Si", 0.1667, 0.5, 0.0978], ["Si", 0.3333, 0.8333, 0.0978], ["Si", 0.1667, 1.0, 0.0978], ["Si", 0.3333, 0.3333, 0.0978], ["Si", 0.5, 0.6667, 0.0978], ["Si", 0.5, 0.1667, 0.0978], ["Si", 0.6667, 0.5, 0.0978], ["Si", 0.8333, 0.8333, 0.0978], ["Si", 0.6667, 1.0, 0.0978], ["Si", 0.8333, 0.3333, 0.0978], ["Si", 0.0, 0.6667, 0.0978], ["Si", 0.0, 0.1667, 0.0978], ["C", 0.1667, 0.6667, 0.1101], ["C", 0.3333, 0.0, 0.1101], ["C", 0.1667, 0.1667, 0.1101], ["C", 0.3333, 0.5, 0.1101], ["C", 0.5, 0.8333, 0.1101], ["C", 0.5, 0.3333, 0.1101], ["C", 0.6667, 0.6667, 0.1101], ["C", 0.8333, 0.0, 0.1101], ["C", 0.6667, 0.1667, 0.1101], ["C", 0.8333, 0.5, 0.1101], ["C", 0.0, 0.8333, 0.1101], ["C", 0.0, 0.3333, 0.1101], ["Si", 0.1667, 0.6667, 0.1467], ["Si", 0.3333, 0.0, 0.1467], ["Si", 0.1667, 0.1667, 0.1467], ["Si", 0.3333, 0.5, 0.1467], ["Si", 0.5, 0.8333, 0.1467], ["Si", 0.5, 0.3333, 0.1467], ["Si", 0.6667, 0.6667, 0.1467], ["Si", 0.8333, 0.0, 0.1467], ["Si", 0.6667, 0.1667, 0.1467], ["Si", 0.8333, 0.5, 0.1467], ["Si", 0.0, 0.8333, 0.1467], ["Si", 0.0, 0.3333, 0.1467], ["C", 1.0, 0.5, 0.1588], ["C", 0.1667, 0.8333, 0.1588], ["C", 0.0, 0.0, 0.1588], ["C", 0.1667, 0.3333, 0.1588], ["C", 0.3333, 0.6667, 0.1588], ["C", 0.3333, 0.1667, 0.1588], ["C", 0.5, 0.5, 0.1588], ["C", 0.6667, 0.8333, 0.1588], ["C", 0.5, 1.0, 0.1588], ["C", 0.6667, 0.3333, 0.1588], ["C", 0.8333, 0.6667, 0.1588], ["C", 0.8333, 0.1667, 0.1588], ["Si", 1.0, 0.5, 0.1956], ["Si", 0.1667, 0.8333, 0.1956], ["Si", 0.0, 0.0, 0.1956], ["Si", 0.1667, 0.3333, 0.1956], ["Si", 0.3333, 0.6667, 0.1956], ["Si", 0.3333, 0.1667, 0.1956], ["Si", 0.5, 0.5, 0.1956], ["Si", 0.6667, 0.8333, 0.1956], ["Si", 0.5, 1.0, 0.1956], ["Si", 0.6667, 0.3333, 0.1956], ["Si", 0.8333, 0.6667, 0.1956], ["Si", 0.8333, 0.1667, 0.1956], ["C", 0.1667, 0.6667, 0.2079], ["C", 0.3333, 0.0, 0.2079], ["C", 0.1667, 0.1667, 0.2079], ["C", 0.3333, 0.5, 0.2079], ["C", 0.5, 0.8333, 0.2079], ["C", 0.5, 0.3333, 0.2079], ["C", 0.6667, 0.6667, 0.2079], ["C", 0.8333, 0.0, 0.2079], ["C", 0.6667, 0.1667, 0.2079], ["C", 0.8333, 0.5, 0.2079], ["C", 0.0, 0.8333, 0.2079], ["C", 0.0, 0.3333, 0.2079], ["H", 0.1667, 0.6667, 0.2287], ["H", 0.3333, 0.0, 0.2287], ["H", 0.1667, 0.1667, 0.2287], ["H", 0.3333, 0.5, 0.2287], ["H", 0.5, 0.8333, 0.2287], ["H", 0.5, 0.3333, 0.2287], ["H", 0.6667, 0.6667, 0.2287], ["H", 0.8333, 0.0, 0.2287], ["H", 0.6667, 0.1667, 0.2287], ["H", 0.8333, 0.5, 0.2287], ["H", 0.0, 0.8333, 0.2287], ["H", 0.0, 0.3333, 0.2287], ["Sr", 0.4678, 0.0693, 0.5837], ["O", 0.8099, 0.01, 0.794], ["O", 0.5119, 0.0421, 0.9677], ["O", 0.4962, 0.9607, 0.7587], ["O", 0.3425, 0.1164, 0.6171], ["O", 0.3409, 0.178, 0.9674], ["O", 0.1372, 0.7736, 0.6298], ["Sr", 0.5102, 0.0552, 0.7164], ["Sr", 0.987, 0.3193, 0.5949], ["Sr", 0.107, 0.2731, 0.6541], ["Sr", 0.0558, 0.5867, 0.8318], ["O", 0.3547, 0.7436, 0.9012], ["Sr", 0.112, 0.3758, 0.7679], ["O", 0.601, 0.4241, 0.9187], ["O", 0.159, 0.3245, 0.5648], ["O", 0.5449, 0.5675, 0.7113], ["O", 0.1942, 0.8498, 0.5646], ["Sr", 0.3597, 0.3633, 0.9406], ["O", 0.6031, 0.1378, 0.8221], ["Sr", 0.1621, 0.6533, 0.5915], ["Sr", 0.8947, 0.5258, 0.7665], ["O", 0.8598, 0.3246, 0.907], ["O", 0.5112, 0.4954, 0.5653], ["O", 0.6235, 0.0907, 0.6206], ["Sr", 0.6228, 0.9928, 0.6619], ["O", 0.5517, 0.4674, 0.6226], ["O", 0.9693, 0.47, 0.969], ["Si", 0.2077, 0.0914, 0.7524], ["O", 0.6553, 0.8293, 0.5652], ["O", 0.2964, 0.0498, 0.7313], ["Sr", 0.5003, 0.4645, 0.7595], ["O", 0.1028, 0.6488, 0.7338], ["O", 0.2522, 0.7986, 0.8551], ["Sr", 0.9435, 0.8863, 0.7859], ["O", 0.0104, 0.6262, 0.6718], ["O", 0.1632, 0.3362, 0.9673], ["O", 0.6474, 0.3874, 0.7796], ["Sr", 0.9781, 0.1815, 0.9393], ["Sr", 0.7527, 0.985, 0.6004], ["Sr", 0.6465, 0.3732, 0.8257], ["O", 0.9988, 0.0977, 0.6174], ["O", 0.9509, 0.3842, 0.7998], ["Sr", 0.5924, 0.8227, 0.7727], ["O", 0.2106, 0.4591, 0.6887], ["Si", 0.6865, 0.7249, 0.72], ["O", 0.6393, 0.8512, 0.7205], ["O", 0.0376, 0.9865, 0.7438], ["O", 0.0875, 0.5636, 0.8831], ["O", 0.528, 0.5119, 0.9694], ["Sr", 0.3531, 0.6649, 0.7196], ["Sr", 0.0668, 0.8257, 0.7087], ["O", 0.8684, 0.7199, 0.5643], ["Sr", 0.2459, 0.8268, 0.7684], ["Sr", 0.1301, 0.6312, 0.9404], ["O", 0.8406, 0.6367, 0.9686], ["Sr", 0.7456, 0.518, 0.5901], ["O", 0.7316, 0.7071, 0.75], ["Sr", 0.7269, 0.3381, 0.953], ["O", 0.1537, 0.8182, 0.9036], ["O", 0.3477, 0.6795, 0.5647], ["Sr", 0.6116, 0.2908, 0.6383], ["O", 0.1748, 0.1907, 0.9108], ["O", 0.3061, 0.1462, 0.5634], ["Si", 0.9486, 0.3964, 0.8804], ["O", 0.8886, 0.2804, 0.7403], ["Sr", 0.327, 0.3139, 0.5966], ["O", 0.5068, 0.212, 0.6802], ["Sr", 0.6084, 0.2849, 0.888], ["O", 0.9973, 0.0003, 0.9659], ["O", 0.6426, 0.3032, 0.5647], ["O", 0.3837, 0.8612, 0.6847], ["Sr", 0.2391, 0.2955, 0.8727], ["O", 0.9798, 0.4908, 0.5649], ["Sr", 0.6959, 0.1777, 0.7772], ["O", 0.4294, 0.2563, 0.8529], ["O", 0.9134, 0.499, 0.6246], ["O", 0.8205, 0.1506, 0.5645], ["O", 0.6686, 0.8314, 0.9663], ["O", 0.1397, 0.0799, 0.678], ["Sr", 0.2583, 0.6477, 0.6568], ["O", 0.0145, 0.3056, 0.8654], ["Sr", 0.3542, 0.0298, 0.8317], ["Sr", 0.4918, 0.6463, 0.5977], ["Sr", 0.6298, 0.6103, 0.6603], ["O", 0.2315, 0.4893, 0.6204], ["O", 0.8722, 0.1525, 0.6778], ["Sr", 0.8921, 0.0707, 0.7207], ["O", 0.3302, 0.6632, 0.9666], ["Sr", 0.0955, 0.9526, 0.5944], ["O", 0.1745, 0.827, 0.9675], ["O", 0.8103, 0.17, 0.9685], ["O", 0.8692, 0.715, 0.6387], ["O", 0.2219, 0.0469, 0.7822], ["O", 0.8354, 0.4062, 0.8589], ["Sr", 0.9708, 0.4221, 0.7012], ["O", 0.6298, 0.806, 0.6387], ["O", 0.2546, 0.2618, 0.7481], ["O", 0.8163, 0.7785, 0.6985], ["Si", 0.9768, 0.6493, 0.6416], ["Sr", 0.4968, 0.8604, 0.9424], ["Sr", 0.8413, 0.1753, 0.8302], ["O", 0.0274, 0.7178, 0.7967], ["Sr", 0.2939, 0.004, 0.6571], ["O", 0.3608, 0.5938, 0.7656], ["Sr", 0.9058, 0.9391, 0.6573], ["Sr", 0.706, 0.6683, 0.9401], ["Sr", 0.3388, 0.2794, 0.7013], ["Sr", 0.1743, 0.9919, 0.9378], ["Si", 0.2237, 0.745, 0.8856]]}, "definitions": "The barrier for holes is the channel's valence edge less the insulator's, and that for electrons is the insulator's conduction edge less the channel's. By our own rule, the glass's valence edge passes over one filled level for every 20 anions, which in oxides usually puts it 0.2 to 0.7 eV under the highest, and with nitrogen can put it further. Its conduction edge passes over up to as many empty levels that are spread over fewer than ten atoms.", "notes_on_the_results": {"known_limit": "Against 12 measured cases on GaN and SiC, ten of this method's conduction edges were within about 0.8 eV, as often high as low. MgO's was about 3 eV too low, and that of an oxide of Al and Ti 1.5 eV too high. So a change in the barrier for electrons between insulators was no better than predicting none. "}, "run_times": ["r²SCAN and HSE06 on the channel's crystal (8 atoms): 8 s on 16 vCPUs (Intel Xeon).", "melt, quench and vibrations of the glass with PET-MAD, 6 runs (103 atoms): 1,619 to 1,664 s each on 4 vCPUs (AMD EPYC).", "r²SCAN relaxation of the glass in the DFT code, 6 runs (103 atoms): 164 to 720 s each on 16 vCPUs (AMD EPYC, Intel Xeon).", "levels of the glass in the DFT code, once with HSE06 and twice with dielectric-dependent PBE0, 6 runs (103 atoms): 266 to 634 s each on 16 vCPUs (AMD EPYC, Intel Xeon).", "melt and quench of the insulator on the channel with PET-MAD, 10 runs (277 atoms): 716 to 1,211 s each on 16 vCPUs (AMD EPYC).", "r²SCAN relaxation of the stack in the DFT code, 10 runs (373 atoms): 279 to 687 s each on 16 vCPUs (AMD EPYC, Intel Xeon)."]}